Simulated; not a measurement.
{"formula": "HfSi", "space_group": "Pnma", "property": "relaxed structure and ground state", "method": {"name": "MS2", "program": "VASP 6.6.1", "in_general": "The crystal is relaxed with density functional theory in VASP, a plane-wave PAW code, using MS2, a meta-GGA functional, with spin. DFT starts from a learned potential's guess (PET-MAD or PET-OMat) where that lies near the starting structure, and from the starting structure too where the guess goes far. A few collinear magnetic orders are tried wherever a moment survives, and the relaxation keeps the starting symmetry unless such an order lowers it. All this is at 0 K, for perfectly ordered crystals, without zero-point energy, spin–orbit coupling, a Hubbard U or long-range dispersion forces. VASP gives the energies, forces and stresses, and our own optimiser moves the atoms and the cell, with the stress corrected for the finite cutoff. In our tests, runs on one structure settled in states up to 0.17 eV per atom apart, and volumes were up to 8% too small."}, "structure": {"cell": {"a": 6.838, "b": 3.755, "c": 5.201}, "sites": [["Hf", "4c", 0.1751, 0.25, 0.1258], ["Si", "4c", 0.0437, 0.25, 0.64]], "relaxed_in": "MS2", "starting_structure": "a measured one from the Crystallography Open Database", "before_relaxation": {"space_group": "Pnma", "cell": {"a": 6.889, "b": 3.772, "c": 5.223}, "sites": [["Hf", "4c", 0.178, 0.25, 0.124], ["Si", "4c", 0.04, 0.25, 0.63]]}}, "values": {"volume_Å3_per_atom": 16.69, "density_g_per_cm3": 10.27, "formation_energy_eV_per_atom": -0.736, "band_gap_eV": 0.0, "magnetic_order": "none"}, "measured": ["Measured at an unlisted temperature: a = 6.889 Å, b = 3.772 Å and c = 5.223 Å (Russian Metallurgy, page 128, 1969; COD 1538648). The relaxed volume is 1.6% smaller. In the measured cell, the relaxed fractional coordinates put every atom within 0.06 Å of its measured place. One Si atom's 2 nearest Si in the measured crystal lie at a mean of 2.39 Å, and in the relaxed one the same atoms lie at a mean of 2.45 Å. Either the calculation or the measurement may be at fault, since published coordinates are often much less sure than the cell."], "notes_on_the_results": {"notes": ["Relaxed HfSi: space group Pnma, 8 atoms in the primitive cell, 16.69 Å³ per atom, 10.27 g/cm³", "Neighbours: Hf has 7 Si at 2.68 to 2.87 Å and 10 Hf at 3.31 to 3.76 Å. Si has 2 Si at 2.45 Å and 7 Hf at 2.68 to 2.87 Å.", "Formation energy: −0.736 eV per atom, from hcp Hf (space group P6_3/mmc) and Si (space group Fd-3m).", "Magnetism: no moments. No lower state came from starting with parallel spins.", "Band gap (MS2): none, as the valence and conduction bands overlap, by at least 0.60 eV. The density of states at the Fermi level, averaged over about 0.1 eV, is 0.19 per eV per atom."]}, "run_times": {"this_calculation": ["VASP, MS2 single point, 4 runs (8 atoms): from 47 s (200 k-points, light settings) to 2.2 min (200 k-points, spin-polarised, light settings) on 4 vCPUs, summing to 5.8 min.", "The learned potential PET-OMat, finite-difference Hessian to precondition DFT's relaxation, 2 runs (8 atoms): 8 s each on 4 vCPUs.", "VASP, MS2 relaxation, 2 runs (8 atoms): 1.9 min (144 k-points, 4 steps) and 4.1 min (360 k-points, 3 steps) on 16 vCPUs.", "VASP, MS2 single point with band energies (8 atoms, 360 k-points, bands at 789 k-points): 13 min on 16 vCPUs (AMD EPYC).", "Together these used 5.4 vCPU-hours."]}}